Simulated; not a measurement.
{"formula": "SrPdGeO5", "space_group": "C2/c", "property": "infrared spectrum", "method": {"name": "r²SCAN, from the harmonic vibrations at Γ and the Born charges", "program": "dft", "known_error": "In our tests of r²SCAN on 200 measured infrared and Raman lines of 41 crystals, half of the frequencies were within 1.6% and nine in ten within 7%, soft ones worst, but no intensity was compared with a measurement."}, "notes": ["By symmetry, the optical modes are 9Ag + 12Bg, seen in Raman spectra alone; and 11Au + 13Bu, seen in infrared spectra alone.", "Only a few kinds of bond are examined in naming a mode's motion, so it may also stretch others.", "The lines are at their harmonic, transverse frequencies, and a negative one is imaginary. Stability away from Γ wasn't calculated. Intensities are areas, averaged over directions and for a mole of the formula as it's written. A relative one has the largest as 100, and is null where symmetry forbids the line. Brackets give the direction of the field that is absorbed. Only the main shares of the kinetic energy are given."], "caution": "Some of these results are doubtful; see the notes after them.", "structure": {"cell": {"a": 6.778, "b": 9.181, "c": 7.251, "beta": 115.08}, "sites": [["Sr", "4e", 0, 0.3393, 0.25], ["Pd", "4a", 0, 0, 0], ["Ge", "4e", 0, 0.6945, 0.25], ["O", "4e", 0, 0.0812, 0.25], ["O", "8f", 0.1043, 0.2027, 0.6073], ["O", "8f", 0.1908, 0.4269, 0.9285]], "relaxed_in": "r²SCAN", "starting_structure": "a calculated one from the Alexandria database"}, "values": {"infrared_active_lines": 24, "strongest_line_cm-1": null}, "ground_state": {"method": "r²SCAN", "program": "dft", "energy_above_hull_meV_per_atom": 32, "magnetic_order": "none"}, "notes_on_the_results": {"notes": ["In r²SCAN the least direct gap is only 0.27 eV, under our limit of 0.3 eV, below which the response to a field may not be converged. So the spectrum's numbers are only as calculated, and the instability is unsure too. None but the number of lines counts as a value.", "The second strongest line, at 664 cm⁻¹, is 81% as strong as the strongest, so a small error could make them change places.", "The Born charges, as means over directions and each element's atoms, are 2.56 for Sr, 3.05 for Pd, 4.12 for Ge and −1.95 for O. A line's dipole needn't follow from the mean Born charges, since their principal values run from 2.06 to 2.94 for Sr, from 2.08 to 3.83 for Pd, from 3.12 to 4.88 for Ge and from −3.73 to −0.89 for O.", "An imaginary frequency means that in r²SCAN the crystal would distort along that vibration. Moving the atoms along the vibration at 44i cm⁻¹ would lower the space group to P-1.", "The highest longitudinal wave lies at 774 cm⁻¹.", "The remaining notes are on the crystal's structure and ground state.", "In r²SCAN, a gap as narrow as this crystal's is often half the real one, or less."]}, "run_times": {"this_property": ["r²SCAN DFPT Γ-point phonons, permittivity and Born charges with their ground state (16 atoms, 192 k-points, further k-points of its own for the field's response): 5.1 min on 16 vCPUs (Intel Xeon)."]}}